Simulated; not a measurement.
{"formula": "PdTeBrCl", "space_group": "P-1", "property": "one free layer's structure and bands, and the energy to peel it off the crystal", "method": {"name": "r²SCAN+rVV10, with HSE06 for the gap that is marked so", "program": "dft", "known_error": "In our tests its exfoliation energies lay within the wide scatter of measurements for three crystals and 35% under the one measurement for a fourth, the gaps of 11 monolayers were on average a fifth narrower than tunnelling spectra give on a substrate (which itself narrows them), and the ionisation energies of three dichalcogenides were within 0.15 eV of the usual values on a substrate, so that with the narrow gaps their affinities came out 0.4 to 0.6 eV too large, while wide-gap BN's ionisation energy was 1.5 eV too small. Those tests were all without HSE06."}, "notes": ["Here k is in the reciprocal vectors of the layer's cell.", "The layer's other figures leave out spin–orbit coupling.", "The shortest contact between the crystal's layers is Br–Cl.", "The layer was relaxed with about 14 Å of vacuum between its images, keeping its symmetry, and wasn't tested for distortions or unstable vibrations. Its cell is converged to about 0.3% by its stress, with any steps made between relaxations in fixed cells.", "The space group and the ground state are the bulk crystal's, as are the sizes of the errors in the later notes, though their warnings about the method hold for the layer too."], "caution": "Some of these results are doubtful; see the notes after them.", "structure": {"free_layer": {"layer_group_in_its_standard_setting": "p-1", "cell": {"a": 3.998, "b": 6.767, "gamma": 94.19}, "columns": ["element", "x", "y", "height_Å"], "atoms": [["Pd", 0.7639, 0.7542, -0.094], ["Pd", 0.2361, 0.2458, 0.094], ["Te", 0.7075, 0.4216, -1.335], ["Te", 0.2925, 0.5784, 1.335], ["Br", 0.2079, 0.9498, -1.543], ["Br", 0.792, 0.0502, 1.543], ["Cl", 0.37, 0.5192, -3.247], ["Cl", 0.63, 0.4808, 3.247]], "relaxed_in": "r²SCAN+rVV10"}, "bulk_crystal": {"cell": {"a": 4.015, "b": 6.819, "c": 7.919, "alpha": 71.22, "beta": 84.09, "gamma": 85.25}, "sites": [["Pd", "2i", 0.235, 0.2562, 0.4908], ["Te", "2i", 0.3166, 0.9891, 0.3211], ["Br", "2i", 0.1816, 0.48, 0.7009], ["Cl", "2i", 0.3104, 0.8054, 0.9316]], "relaxed_in": "r²SCAN+rVV10", "starting_structure": "a calculated one, made by putting other elements into a structure from the Materials Project or the Crystallography Open Database and relaxing it with the learned potential PET-OMat"}}, "values": {"exfoliation_energy_meV_per_Å2": 18.6, "exfoliation_energy_meV_per_atom": 63, "layer_band_gap_eV": 1.36, "layer_gap_is_direct": null, "layer_least_direct_gap_eV": 1.38, "layer_least_direct_gap_at": "a point near k = (0.15, 0.3)", "layer_band_gap_hse06_eV": 1.87, "layer_band_gap_with_spin_orbit_eV": 1.35, "layer_ionisation_energy_eV": 6.87, "layer_electron_affinity_eV": 5.51, "layer_magnetic_order": "none", "layer_thickness_between_outermost_nuclei_Å": 6.49, "layer_strain_when_freed_percent": {"least": -1.1, "greatest": 0.0}, "layer_spacing_in_the_crystal_Å": 7.47, "shortest_contact_between_layers_Å": 3.46}, "ground_state": {"method": "r²SCAN+rVV10", "program": "dft", "energy_above_hull_meV_per_atom": 4, "magnetic_order": "none"}, "notes_on_the_results": {"notes": ["The layer's gap comes out indirect, with its valence top at a point near k = (0.08, 0.13) and its conduction bottom at a point near k = (0.17, 0.28), but by under 0.1 eV, too little for the method to settle.", "In HSE06, by the DFT code, at the same positions and without spin–orbit coupling, the layer's gap is 1.87 eV, direct or nearly so. The crystal's gap in HSE06 is 1.48 eV.", "In the DFT code's r²SCAN+rVV10, the layer's gap is 1.35 eV with spin–orbit coupling and 1.36 eV without.", "The remaining notes are on the crystal's structure and ground state.", "In our tests on compounds of Rh, Ir, Pd, Pt or Au with oxygen or a halogen, so narrow a gap in r²SCAN+rVV10 was typically 45 to 65% narrower than HSE06's, which may itself be too wide."]}, "run_times": {"this_property": ["r²SCAN+rVV10 single point, 3 runs (8 atoms, 200 k-points): 12 to 17 s each on 16 vCPUs, summing to 44 s.", "r²SCAN+rVV10 single point, 3 runs (8 atoms, cell with vacuum): from 13 s (15 k-points) to 29 s (40 k-points) on 4 vCPUs (Intel Xeon), summing to 62 s.", "r²SCAN+rVV10 relaxation in a fixed cell, 5 runs (8 atoms, 40 k-points, cell with vacuum): from 11 s to 28 s (both of those: 6 steps) on 16 vCPUs, summing to 80 s.", "r²SCAN+rVV10 single point with band energies, 4 runs (8 atoms, cell with vacuum): from 6 s (18 k-points, bands at 31 k-points) to 19 s (18 k-points, bands at 73 k-points) on 16 vCPUs, summing to 56 s.", "HSE06 single point with band energies (8 atoms, 30 k-points, bands at 6 k-points): 44 s on 32 vCPUs (Intel Xeon).", "HSE06 single point with band energies (8 atoms, 72 k-points, bands at 8 k-points): 18 s on 16 vCPUs (AMD EPYC).", "r²SCAN+rVV10+SOC single point with band energies (8 atoms, 15 k-points, bands at 15 k-points, cell with vacuum): 10 s on 16 vCPUs (AMD EPYC).", "Together these used 83 vCPU-minutes."]}}